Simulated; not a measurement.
{"material": "amorphous SiO₂/largely crystalline HfO₂ with an oxide layer of 75% Lu and 25% Be", "family": "dipole layers between amorphous silica and largely crystalline hafnia", "design": {"dopant": "Lu", "codopant": "Be", "share": 25}, "added_cations_1e14_per_cm2": {"Be": 1.81, "Lu": 5.44}, "method": "Learned potentials made this structure. NEP89 quenched the two films, and PET-MAD relaxed them, and then, with every mass set to 25 u, melted the middle of the stack at 5000 K, held it at 3200 K for 4.5 ps, cooled it to 1400 K in 9 ps and then to 100 K, and relaxed it. r²SCAN at 500 eV (PAW, Γ point, dipole correction) then relaxed it for up to 12 steps, towards 0.12 eV/Å. Atoms tagged 0 stayed where the potentials put them, and those tagged 2 moved as one body. The undoped stacks' and crystalline oxides' values were calculated beforehand in the DFT code, with the same PAW files. A threshold shift is the vacuum step of a blank, which is the same stack with a layer of HfO₂, less this stack's.", "check_against_measurements": "This method missed its check: for six elements, differences between mean shifts were 0.32 V off, where 0.25 was allowed and predicting no change gives 0.44. That supports a large change's direction, and not its size. The other quantities are unchecked. No measured shift was compared for Be. No measured shift was compared for Lu.", "limits": "There is no silicon channel, gate metal or fixed charge, and the layer was put at the interface by hand. The potentials have no explicit long-range electrostatics. PET-MAD's energies favour large dipoles more than r²SCAN's do, so it probably exaggerates differences between layers. The slab's free faces can set its gap. The melt's height is fixed by an assumed volume for each oxide, which the added thickness mostly repeats.", "note": "This is one small glass. Its step scatters from glass to glass by 0.6 to 1.2 V, depending on the layer, so only the mean of many is a prediction. A state's shares are as the DFT code divides it among the atoms, and another division would give other shares.", "zero_of_the_shifts": "The blank only adds HfO₂ to HfO₂, which should shift nothing, yet its vacuum step lies 0.26 ± 0.05 V from that of the stack with no layer, for an unknown cause. So the zero of these shifts is unsure by about that much, and those from the blank were mostly more negative than the measured ones. This layer's mean shift is negative from the blank and positive from the stack with no layer, so the calculation doesn't show which way it moves a threshold.", "threshold_shift_of_all_cells_V": {"mean": -0.246, "standard_error": 0.077, "cells": 128, "mean_from_the_stack_with_no_layer": 0.019}, "r2SCAN": {"vacuum_step_hafnia_less_silica_eV": -1.703, "slab_gap_eV": 3.997, "highest_filled_state_shares": {"O": 0.94, "Si": 0.0, "Hf": 0.02, "Lu": 0.02, "Be": 0.02}, "lowest_empty_state_shares": {"O": 0.39, "Si": 0.0, "Hf": 0.6, "Lu": 0.0, "Be": 0.0}, "threshold_shift_V": -0.192, "largest_force_left_eV_per_angstrom": 0.097, "dopants": {"Be": {"effective_coordination_number": 2.96, "oxygen_bond_angstrom": 1.548, "share_of_its_oxygens_on_Si": 0.33, "share_of_its_oxygens_on_Hf": 0.5}, "Lu": {"effective_coordination_number": 5.05, "oxygen_bond_angstrom": 2.214, "share_of_its_oxygens_on_Si": 0.39, "share_of_its_oxygens_on_Hf": 0.64}}, "Si_O_Si_bridges": 43, "oxygens_on_one_Si": 10, "O_O_bonds": 0}, "structure_from_the_learned_potentials": {"cell_angstrom": [10.5, 10.5, 29.0], "elements": "O O O O Si Si O Si Si Si Si O O Si O O O O Si O O O Si O O O Si Si O Si Si Si Si O O O O Si O O O Si O Si O O O O Si O O O O O O Si Si O Si O O O O O Si O O O O Si O O Hf O O O O O O O O O O O O O O Hf O Hf O Hf O O Hf O O O O O Hf Hf O Hf O O O O O Hf O Hf Hf Hf O Hf O Hf O Hf O O O O O O Hf Hf Hf O Hf O O O Hf Hf Hf O O O O Hf Hf O Lu Be O O O O O O Lu Lu O O O O Lu Be Lu O Lu", "tags": "1110011010111111010010010010010001010111011110111000001101001110101001011121111211222112221122121211212122222221122212121212111222121121211211121111111111111111111", "positions_angstrom": [[10.273, 1.315, 10.884], [9.793, 5.615, 13.934], [9.383, 3.38, 15.163], [1.158, 9.436, 7.394], [10.282, 9.322, 8.201], [6.323, 7.448, 12.717], [2.653, 6.71, 13.109], [3.871, 9.848, 6.709], [9.159, 2.338, 11.5], [7.702, 5.45, 6.66], [3.663, 0.293, 9.58], [3.712, 6.648, 10.762], [9.921, 3.316, 12.531], [9.429, 7.119, 13.283], [1.482, 5.205, 11.297], [8.024, 1.431, 12.171], [6.388, 6.367, 6.461], [1.055, 9.313, 11.682], [8.786, 3.986, 9.053], [4.925, 8.612, 6.539], [10.214, 4.738, 9.343], [4.45, 1.598, 9.03], [5.206, 7.167, 7.222], [9.787, 7.289, 11.686], [5.641, 7.363, 8.787], [8.546, 9.056, 5.621], [2.953, 5.675, 11.86], [4.771, 2.083, 7.517], [7.656, 3.997, 5.926], [1.057, 5.512, 9.765], [1.164, 9.407, 5.783], [3.706, 4.853, 8.117], [9.131, 0.048, 6.024], [4.897, 4.958, 9.271], [3.899, 6.18, 7.181], [8.372, 3.285, 10.427], [9.299, 10.493, 7.653], [7.004, 1.69, 13.406], [3.667, 9.783, 13.255], [6.155, 9.033, 12.41], [9.624, 7.906, 7.74], [0.238, 8.19, 10.762], [3.717, 4.342, 12.256], [3.647, 6.881, 14.414], [4.542, 10.217, 10.79], [0.422, 7.996, 5.375], [2.184, 0.694, 10.141], [6.201, 6.587, 11.307], [5.167, 6.399, 10.049], [3.931, 3.467, 7.285], [6.352, 2.299, 7.385], [4.395, 0.877, 6.474], [0.125, 0.099, 5.317], [2.744, 9.601, 5.524], [10.282, 8.154, 14.117], [1.106, 0.496, 11.34], [9.46, 7.758, 6.104], [0.978, 7.155, 9.756], [7.792, 2.586, 6.731], [8.871, 6.288, 5.884], [5.193, 7.116, 13.857], [5.532, 1.061, 12.951], [7.799, 7.225, 13.35], [8.246, 1.367, 5.742], [4.935, 10.11, 12.38], [8.867, 2.793, 7.942], [1.59, 1.035, 12.77], [2.251, 5.004, 8.816], [7.91, 5.144, 8.266], [10.257, 4.016, 13.942], [3.472, 9.816, 8.297], [10.132, 9.328, 9.784], [1.801, 2.036, 18.425], [1.379, 3.841, 14.195], [1.503, 9.44, 23.68], [9.0, 4.306, 18.017], [3.352, 6.059, 19.978], [0.505, 6.136, 19.771], [3.085, 7.932, 18.001], [6.746, 5.941, 23.683], [3.236, 9.428, 20.085], [3.532, 5.318, 17.584], [1.818, 7.689, 21.863], [9.561, 9.444, 23.63], [9.557, 5.949, 23.638], [3.55, 2.941, 17.597], [0.31, 2.329, 19.812], [5.598, 0.692, 23.252], [4.348, 4.199, 21.67], [8.19, 5.945, 22.161], [5.781, 9.466, 19.407], [4.424, 7.86, 19.463], [4.348, 0.692, 21.665], [7.074, 4.194, 21.867], [9.509, 7.503, 19.466], [7.073, 0.693, 21.867], [5.838, 4.526, 18.705], [4.304, 5.952, 23.628], [8.522, 5.885, 20.115], [1.067, 2.498, 16.661], [5.602, 4.193, 23.255], [4.484, 0.53, 19.598], [7.072, 7.693, 21.87], [3.949, 4.177, 19.286], [1.821, 0.692, 21.863], [9.6, 0.693, 21.677], [9.56, 2.443, 23.632], [6.747, 9.443, 23.683], [1.818, 4.196, 21.857], [2.936, 9.441, 22.147], [4.305, 9.444, 23.62], [9.449, 0.857, 19.471], [1.799, 9.426, 17.327], [0.355, 0.691, 23.258], [9.599, 4.196, 21.678], [5.598, 7.692, 23.256], [0.547, 8.0, 18.062], [0.356, 4.192, 23.259], [8.569, 9.417, 19.675], [0.353, 7.69, 23.261], [0.606, 0.258, 18.369], [1.502, 5.938, 23.681], [8.664, 1.552, 17.769], [1.503, 2.445, 23.674], [8.443, 7.31, 17.757], [3.275, 2.296, 20.03], [7.286, 3.086, 18.292], [2.938, 5.943, 22.15], [8.188, 9.443, 22.159], [4.305, 2.444, 23.619], [10.125, 4.294, 19.684], [6.747, 2.443, 23.679], [6.499, 3.034, 16.421], [3.244, 0.406, 17.884], [8.19, 2.443, 22.158], [1.83, 6.295, 18.231], [2.937, 2.444, 22.145], [5.775, 1.697, 18.643], [8.254, 2.494, 20.07], [9.6, 7.69, 21.677], [8.486, 9.771, 16.517], [2.459, 4.03, 16.097], [7.142, 8.956, 17.832], [4.347, 7.692, 21.667], [9.244, 5.71, 16.368], [7.331, 10.362, 15.708], [3.625, 2.579, 15.1], [7.707, 0.874, 14.652], [6.835, 3.216, 13.803], [3.832, 5.463, 15.19], [6.018, 10.13, 16.497], [2.904, 8.03, 15.286], [5.542, 5.637, 16.734], [2.974, 2.646, 13.187], [7.325, 5.288, 15.667], [1.65, 4.159, 18.863], [1.061, 10.242, 15.687], [5.749, 7.414, 17.895], [4.9, 1.561, 16.498], [7.239, 3.79, 15.163], [9.8, 1.184, 15.989], [0.984, 5.512, 16.578], [1.705, 9.217, 13.905]]}, "structure_after_r2SCAN": {"cell_angstrom": [10.5, 10.5, 29.0], "elements": "O O O O Si Si O Si Si Si Si O O Si O O O O Si O O O Si O O O Si Si O Si Si Si Si O O O O Si O O O Si O Si O O O O Si O O O O O O Si Si O Si O O O O O Si O O O O Si O O Hf O O O O O O O O O O O O O O Hf O Hf O Hf O O Hf O O O O O Hf Hf O Hf O O O O O Hf O Hf Hf Hf O Hf O Hf O Hf O O O O O O Hf Hf Hf O Hf O O O Hf Hf Hf O O O O Hf Hf O Lu Be O O O O O O Lu Lu O O O O Lu Be Lu O Lu", "tags": "1110011010111111010010010010010001010111011110111000001101001110101001011121111211222112221122121211212122222221122212121212111222121121211211121111111111111111111", "positions_angstrom": [[10.344, 1.28, 10.844], [9.86, 5.508, 13.917], [9.508, 3.243, 15.143], [1.158, 9.436, 7.394], [10.282, 9.322, 8.201], [6.384, 7.336, 12.703], [2.698, 6.634, 13.116], [3.871, 9.848, 6.709], [9.212, 2.282, 11.465], [7.702, 5.45, 6.66], [3.723, 0.265, 9.59], [3.744, 6.617, 10.771], [9.986, 3.248, 12.497], [9.481, 7.011, 13.265], [1.498, 5.19, 11.29], [8.107, 1.337, 12.136], [6.388, 6.367, 6.461], [1.065, 9.261, 11.678], [8.786, 3.986, 9.053], [4.925, 8.612, 6.539], [10.214, 4.732, 9.342], [4.45, 1.598, 9.03], [5.206, 7.167, 7.222], [9.802, 7.226, 11.664], [5.641, 7.363, 8.787], [8.546, 9.056, 5.621], [2.98, 5.62, 11.846], [4.771, 2.083, 7.517], [7.656, 3.997, 5.926], [1.059, 5.502, 9.764], [1.164, 9.407, 5.783], [3.706, 4.853, 8.117], [9.131, 0.048, 6.024], [4.907, 4.942, 9.255], [3.899, 6.18, 7.181], [8.404, 3.252, 10.426], [9.299, 10.493, 7.653], [7.103, 1.553, 13.394], [3.716, 9.691, 13.17], [6.22, 8.917, 12.39], [9.624, 7.906, 7.74], [0.238, 8.156, 10.749], [3.734, 4.273, 12.217], [3.709, 6.785, 14.405], [4.666, 10.169, 10.744], [0.422, 7.996, 5.375], [2.281, 0.661, 10.239], [6.243, 6.497, 11.286], [5.191, 6.372, 10.038], [3.931, 3.467, 7.285], [6.352, 2.299, 7.385], [4.395, 0.877, 6.474], [0.125, 0.099, 5.317], [2.744, 9.601, 5.524], [10.348, 8.046, 14.087], [1.139, 0.443, 11.37], [9.46, 7.758, 6.104], [0.995, 7.142, 9.741], [7.792, 2.586, 6.731], [8.871, 6.288, 5.884], [5.253, 7.008, 13.846], [5.631, 0.926, 12.954], [7.851, 7.093, 13.349], [8.246, 1.367, 5.742], [5.016, 10.008, 12.338], [8.867, 2.793, 7.942], [1.57, 0.948, 12.834], [2.251, 5.004, 8.816], [7.91, 5.144, 8.266], [10.341, 3.91, 13.917], [3.472, 9.816, 8.297], [10.126, 9.302, 9.787], [1.896, 1.89, 18.417], [1.463, 3.754, 14.172], [1.621, 9.283, 23.673], [9.094, 4.158, 18.002], [3.457, 5.907, 19.969], [0.584, 5.971, 19.766], [3.17, 7.782, 18.005], [6.863, 5.784, 23.676], [3.342, 9.275, 20.081], [3.608, 5.164, 17.572], [1.935, 7.532, 21.856], [9.678, 9.288, 23.624], [9.675, 5.792, 23.631], [3.639, 2.796, 17.576], [0.408, 2.18, 19.809], [5.716, 0.535, 23.245], [4.466, 4.042, 21.663], [8.308, 5.788, 22.154], [5.879, 9.317, 19.395], [4.518, 7.706, 19.448], [4.465, 0.535, 21.658], [7.191, 4.037, 21.86], [9.595, 7.348, 19.459], [7.19, 0.536, 21.86], [5.924, 4.365, 18.648], [4.421, 5.795, 23.621], [8.607, 5.73, 20.106], [1.16, 2.348, 16.66], [5.72, 4.036, 23.248], [4.584, 0.379, 19.588], [7.19, 7.537, 21.863], [4.052, 4.02, 19.267], [1.939, 0.535, 21.856], [9.718, 0.536, 21.67], [9.677, 2.286, 23.625], [6.864, 9.287, 23.676], [1.936, 4.039, 21.851], [3.053, 9.284, 22.14], [4.422, 9.287, 23.613], [9.56, 0.706, 19.46], [1.884, 9.274, 17.329], [0.473, 0.534, 23.251], [9.717, 4.039, 21.671], [5.715, 7.536, 23.249], [0.636, 7.856, 18.083], [0.474, 4.035, 23.252], [8.665, 9.269, 19.682], [0.471, 7.533, 23.254], [0.728, 0.089, 18.417], [1.62, 5.781, 23.674], [8.793, 1.414, 17.761], [1.62, 2.288, 23.667], [8.532, 7.169, 17.75], [3.379, 2.14, 20.02], [7.385, 2.92, 18.262], [3.056, 5.786, 22.143], [8.306, 9.286, 22.152], [4.423, 2.287, 23.612], [10.208, 4.131, 19.672], [6.864, 2.286, 23.672], [6.603, 2.816, 16.399], [3.347, 0.257, 17.869], [8.308, 2.286, 22.151], [1.913, 6.142, 18.237], [3.055, 2.288, 22.138], [5.884, 1.54, 18.639], [8.353, 2.355, 20.057], [9.718, 7.533, 21.67], [8.585, 9.641, 16.516], [2.53, 3.892, 16.082], [7.235, 8.821, 17.822], [4.465, 7.535, 21.66], [9.318, 5.561, 16.362], [7.434, 10.216, 15.698], [3.709, 2.465, 15.063], [7.822, 0.724, 14.626], [6.92, 3.077, 13.788], [3.885, 5.366, 15.179], [6.113, 9.983, 16.472], [2.99, 7.949, 15.281], [5.598, 5.526, 16.713], [3.045, 2.538, 13.148], [7.391, 5.109, 15.684], [1.748, 4.006, 18.861], [1.133, 10.111, 15.699], [5.838, 7.276, 17.887], [4.962, 1.402, 16.475], [7.258, 3.629, 15.162], [9.886, 1.053, 15.947], [1.062, 5.367, 16.584], [1.763, 9.12, 13.896]]}, "run_times": ["melt and quench of 2 cells with the learned potential PET-MAD, 64 runs (163 atoms): 2,660 to 5,688 s each on 4 vCPUs (AMD EPYC, Intel Xeon).", "r²SCAN relaxation, 128 runs (163 atoms): 134 to 571 s each on 16 vCPUs (AMD EPYC, Intel Xeon).", "HSE06 single point, 4 runs (163 atoms): 427 to 854 s each on 16 vCPUs (AMD EPYC, Intel Xeon)."]}